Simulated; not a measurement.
{"formula": "Pb2UO2(PO4)2", "space_group": "P-1", "property": "pair of antisites", "of": {"defect": "Pb and U on each other's sites", "charge": 0}, "method": {"name": "r²SCAN supercell, relaxed in a fixed cell", "program": "dft", "known_error": "It wasn't checked against measurement; in our tests larger cells changed it by up to 0.52 eV, and may change it by more where the two atoms aren't neighbours or leave their sites."}, "notes": ["Two nearby atoms of unlike elements, from among Pb and U, were exchanged in a supercell of 90 atoms that repeats every 10.3 Å, and all atoms were relaxed in the fixed cell.", "Only the neutral defect was calculated, though in a crystal with a gap a charged one may cost less.", "An element's sites are numbered in the order in which the structure lists them.", "The values leave out spin–orbit coupling.", "The remaining notes are on the crystal's structure and ground state.", "Where empty 5f levels set the gap, that in r²SCAN can be far narrower than a hybrid functional's, and we haven't tested it against measurement.", "With spin–orbit coupling a gap in r²SCAN is usually too narrow, so it needn't be nearer the real one than the gap without."], "caution": "Some of these results are doubtful; see the notes after them.", "structure": {"cell": {"a": 6.682, "b": 6.873, "c": 10.485, "alpha": 86.09, "beta": 78.15, "gamma": 81.61}, "sites": [["Pb", "2i", 0.233, 0.45, 0.2274], ["Pb", "2i", 0.2259, 0.7993, 0.548], ["U", "2i", 0.3856, 0.1164, 0.8395], ["P", "2i", 0.1329, 0.9663, 0.1823], ["P", "2i", 0.2208, 0.3165, 0.5501], ["O", "2i", 0.0345, 0.1399, 0.851], ["O", "2i", 0.0436, 0.1601, 0.2475], ["O", "2i", 0.0923, 0.1637, 0.5205], ["O", "2i", 0.0876, 0.4829, 0.6329], ["O", "2i", 0.2651, 0.8273, 0.2659], ["O", "2i", 0.2993, 0.0046, 0.0587], ["O", "2i", 0.3371, 0.413, 0.425], ["O", "2i", 0.3569, 0.3631, 0.8921], ["O", "2i", 0.3811, 0.2048, 0.6258], ["O", "2i", 0.4272, 0.8662, 0.7881]], "relaxed_in": "r²SCAN", "starting_structure": "a measured one from the Crystallography Open Database"}, "values": {"energy_to_exchange_two_nearby_atoms_eV": 3.47}, "ground_state": {"method": "r²SCAN", "program": "dft", "energy_above_hull_meV_per_atom": 0, "magnetic_order": "none"}, "notes_on_the_results": {"notes": ["Those differ slightly, which adds to the error of any difference between the runs, and can by itself fail a check.", "The cheapest pair is Pb1–U (4.66 Å), whose exchange takes 3.47 eV.", "The mean distance to the atoms that were nearest to each site goes from 2.38 to 2.14 Å with U on Pb1's site (3 O, which end at 2.03 to 2.25 Å) and from 1.80 to 2.77 Å with Pb on U's site (2 O, which end at 2.20 to 3.35 Å). Those atoms are each site's nearest before the swap, and needn't be so afterwards. The distances that shorten by 0.4 Å or more, to under 3.6 Å, are 1 O–U from 3.51 to 1.77 Å, 1 O–U from 2.89 to 2.40 Å, 1 O–Pb from 2.89 to 2.22 Å, 1 O–Pb from 3.18 to 2.29 Å, 1 O–Pb from 2.87 to 2.45 Å, 1 O–Pb from 3.32 to 2.77 Å and 10 more, which may include new bonds. In all, 2 Pb and 1 O move by 0.6 to 2.1 Å.", "The crystal's gap in r²SCAN is 2.12 eV, and the swap leaves 2.0 electrons in it, about 0.4 eV above the valence band, and 8.0 empty states in it, about 1.2 eV above the valence band (from 1.0 to 1.5 eV in this cell), and 4.0 empty states in it, about 1.8 eV above the valence band. Further empty levels lie down to about 0.2 eV under the conduction band, and further filled levels lie up to about 0.3 eV above the valence band.", "A learned potential (PET-OMat) gave DFT its first guesses. It also pushed the atoms around this pair to look for other minima, and the lowest that it reached in that way led DFT to the same energy as another starting structure. Also relaxed: Pb2–U (4.26 Å), 0.16 eV higher; Pb1–U (4.13 Å) from its first guess, 0.23 eV higher; Pb1–U (4.13 Å) from a pushed guess, 0.47 eV higher. Further pairs were relaxed only with that potential, which puts Pb1–U (4.35 Å) and Pb2–U (4.40 Å) higher, though it can misrank them."]}, "run_times": {"this_property": ["The learned potential PET-OMat, relaxations of a supercell with an antisite pair (90 atoms, 5 defect positions): 5.8 min on 16 vCPUs (AMD EPYC).", "r²SCAN relaxation in a fixed cell, 11 runs (90 atoms, 6 k-points): from 27 s (2 steps) to 80 s (10 steps) on 16 vCPUs (AMD EPYC), summing to 9.2 min.", "r²SCAN single point, 12 runs: from 12 s (30 atoms, 36 k-points) to 61 s (90 atoms, 6 k-points, spin-polarised) on 16 vCPUs (AMD EPYC), summing to 9.6 min.", "r²SCAN single point (30 atoms, 18 k-points): 21 s on 4 vCPUs (AMD EPYC).", "r²SCAN single point, 5 runs (90 atoms, 6 k-points, spin-polarised): 12 to 15 min each on 16 vCPUs (AMD EPYC), summing to 66 min.", "Together these used 24 vCPU-hours.", "Its runs, timed or not, include those on the perfect crystal."]}}